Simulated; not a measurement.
{"formula": "SbAs", "space_group": "R3m", "property": "relaxed structure and ground state", "method": {"name": "PBEsol", "program": "dft", "in_general": "The crystal is relaxed with density functional theory in a plane-wave PAW code, using PBEsol, a GGA functional, with spin. DFT starts from a learned potential's guess (PET-MAD or PET-OMat) where that lies near the starting structure, and from the starting structure too where the guess goes far. A few collinear magnetic orders are tried wherever a moment survives, and the relaxation keeps the starting symmetry unless such an order lowers it. All this is at 0 K, for perfectly ordered crystals, without zero-point energy, spin–orbit coupling, a Hubbard U or long-range dispersion forces.", "caveats": ["SbAs is usually described with Sb and As sharing the one site of arsenic's structure. This is an ordered model of it, in R3m."]}, "values": {"volume_Å3_per_atom": 25.05, "density_g_per_cm3": 6.52, "formation_energy_eV_per_atom": -0.015, "band_gap_eV": 0.0, "magnetic_order": "none"}, "structure": {"cell": {"a": 4.061, "c": 10.523}, "sites": [["Sb", "3a", 0, 0, 0.232], ["As", "3a", 0, 0, 0.7651]], "relaxed_in": "PBEsol", "starting_structure": "a guess, made by ordering Sb and As on the sites of arsenic's structure, in the cell of an entry of the Crystallography Open Database", "before_relaxation": {"space_group": "R3m", "cell": {"a": 4.025, "c": 10.837}, "sites": [["Sb", "3a", 0, 0, 0.232], ["As", "3a", 0, 0, 0.768]]}}, "notes_on_the_results": {"notes": ["Relaxed SbAs: space group R3m, 2 atoms in the primitive cell, 25.05 Å³ per atom, 6.52 g/cm³", "Neighbours: Sb has 6 As (3 at 2.73 and 3 at 3.15 Å). As has 6 Sb (3 at 2.73 and 3 at 3.15 Å).", "The strongest bonds, judged by their lengths, form layers, but the longer bonds between those, of which the shortest is Sb–As at 3.15 Å, add up to enough for the network to count as three-dimensional.", "Formation energy: −0.015 eV per atom, from rhombohedral Sb (space group R-3m) and grey As (space group R-3m).", "Magnetism: no moments survive from a start with parallel spins.", "Band gap (PBEsol): none, as the valence and conduction bands overlap, by at least 0.48 eV. The density of states at the Fermi level, averaged over about 0.1 eV, is 0.10 per eV per atom."]}, "run_times": {"this_calculation": ["The learned potential PET-MAD, first guess at the structure, which DFT may not use (2 atoms): 29 s on 4 vCPUs (AMD EPYC).", "PBEsol single point, 3 runs (2 atoms): from 3 s (6×6×6 k-mesh, light settings) to 7 s (196 k-points, spin-polarised) on 4 vCPUs, summing to 14 s.", "PBEsol relaxation, 2 runs (2 atoms): 8 s (9×9×9 k-mesh, 7 steps) and 9 s (7×7×7 k-mesh, 8 steps) on 4 vCPUs.", "PBEsol single point with band energies, 4 runs (2 atoms, 432 k-points): from 3 s (bands at 26 k-points) to 13 s (bands at 1,488 k-points) on 4 vCPUs (AMD EPYC), summing to 24 s.", "Together these used 5.6 vCPU-minutes."]}}